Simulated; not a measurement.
{"formula": "CsRb2TlCl6", "space_group": "R-3", "property": "effective masses", "method": {"name": "r²SCAN+rVV10 without spin–orbit coupling or phonons, as the bare bands' conductivity masses, averaged over each edge's carriers at 300 K", "program": "The DFT code and BoltzTraP2 26.3.1", "known_error": "We have no test on bands as narrow as its holes', whose masses depend strongly on the functional, and whose real carriers often hop as small polarons, while in our tests the electrons' masses of 12 semiconductors were 8% off HSE06's."}, "notes": ["A carrier's mass is the harmonic mean over directions.", "The distance to the next band is the least at one k-point, among the states within 0.1 eV of the edge.", "A density-of-states mass gives the effective density of states at 300 K, and can lie under the conductivity mass where a band isn't parabolic.", "Spin–orbit coupling on its heavy atoms can change the masses markedly.", "Coordinates of k are in the reciprocal axes of the conventional cell.", "The remaining notes are on the crystal's structure and ground state.", "The gap of a halide in r²SCAN+rVV10 is typically 25 to 35% too narrow, by our tests."], "structure": {"cell": {"a": 8.252, "c": 18.078}, "sites": [["Cs", "3a", 0, 0, 0], ["Rb", "6c", 0, 0, 0.2712], ["Tl", "3b", 0, 0, 0.5], ["Cl", "18f", 0.0236, 0.2687, 0.583]], "relaxed_in": "r²SCAN+rVV10", "starting_structure": "a calculated one from the Alexandria database"}, "values": {"electron_mass_mₑ": 1.4, "electron_masses_by_direction_mₑ": {"in the ab plane": 1.4, "along c": 1.5}, "electron_density_of_states_mass_mₑ": 1.2, "effective_density_of_conduction_states_at_300_K_per_cm3": 3.5e+19, "conduction_bottom_at": "Γ", "distance_to_the_next_conduction_band_eV": 2.82, "hole_mass_mₑ": 8.9, "hole_masses_by_direction_mₑ": {"in the ab plane": 8.4, "along c": 10}, "hole_density_of_states_mass_mₑ": 20, "effective_density_of_valence_states_at_300_K_per_cm3": 2.2e+21, "valence_top_at": "zone-boundary point k = (0.5, 0, 0.5)", "distance_to_the_next_valence_band_eV": 0.0}, "ground_state": {"method": "r²SCAN+rVV10", "program": "dft", "energy_above_hull_meV_per_atom": 57, "magnetic_order": "none"}, "notes_on_the_results": {"notes": ["The remaining notes are on the crystal's structure and ground state.", "The crystal's relaxation began in space group R3 with 10 atoms in the primitive cell, and ended within 0.03 Å of the higher symmetry of space group R-3."]}, "run_times": {"this_property": ["r²SCAN+rVV10 single point with band energies (10 atoms, 3×3×3 k-mesh, bands at 30 k-points): 20 s on 4 vCPUs (Intel Xeon).", "r²SCAN+rVV10 single point with band energies, 4 runs (10 atoms, 3×3×3 k-mesh): from 20 s (bands at 209 k-points) to 38 s (bands at 232 k-points) on 16 vCPUs (Intel Xeon), summing to 1.7 min.", "BoltzTraP2, band interpolation and Boltzmann transport (10 atoms, 12 bands, 431 irreducible k-points): 7 s on 4 vCPUs (AMD EPYC).", "Together these used 30 vCPU-minutes."]}}